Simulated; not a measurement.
{"formula": "Sb2(PO4)3", "space_group": "R-3", "property": "electric field gradients and quadrupole couplings", "method": {"name": "r²SCAN", "program": "dft", "known_error": "In our tests on 74 crystals, none a known magnet or with a U, 83 quadrupole couplings lay typically 10% from the measured ones, but small ones can be far off, and in four salts with nearly degenerate d orbitals Fe's Mössbauer splittings were mostly 1.6 to 3 times too large."}, "notes": ["The gradients are for atoms at rest. Vzz is the tensor's principal value of largest size. A coupling is the size of eQVzz/h, for the isotope's tabulated quadrupole moment Q (Stone, IAEA, INDC(NDS)-0833, 2021). A site's number counts its element's sites in the structure's order.", "Spin–orbit coupling is left out, which can move the gradients at and beside Sb. In our tests it moved some heavy elements' by next to nothing, and Bi's in Bi₂Se₃ by over half.", "The gradients are those of the magnetic state, whose order, uneven filling of the orbitals or slight distortion can give a site a gradient or an asymmetry that the structure's symmetry forbids. Where it makes a site's atoms differ, the largest is given. An NQR line leaves out the hyperfine field of that order, which would split it.", "The remaining notes are on the crystal's structure and ground state.", "r²SCAN can choose the wrong magnetic order, or give one to a crystal that really has none."], "caution": "Some of these results are doubtful; see the notes after them.", "structure": {"cell": {"a": 8.367, "c": 22.807}, "sites": [["Sb", "6c", 0, 0, 0.1416], ["Sb", "6c", 0, 0, 0.3456], ["P", "18f", 0.0042, 0.2983, 0.2512], ["O", "18f", 0.0265, 0.232, 0.1915], ["O", "18f", 0.0454, 0.836, 0.0842], ["O", "18f", 0.0822, 0.8624, 0.7037], ["O", "18f", 0.0851, 0.8655, 0.3946]], "relaxed_in": "r²SCAN", "starting_structure": "a calculated one from the Materials Project"}, "values": {"sites": {"Sb1": {"Vzz_1e21_V_per_m2": -5.17, "asymmetry": 0.0, "Vzz_axis": "along c", "isotope": "121Sb", "quadrupole_coupling_size_MHz": 67.9, "highest_NQR_line_MHz": 20.4}, "Sb2": {"Vzz_1e21_V_per_m2": -0.23, "asymmetry": 0.0, "Vzz_axis": "along c", "isotope": "121Sb", "quadrupole_coupling_size_MHz": 2.97, "highest_NQR_line_MHz": 0.892}, "P": {"Vzz_1e21_V_per_m2": 2.13, "asymmetry": 0.85}, "O1": {"Vzz_1e21_V_per_m2": 11.2, "asymmetry": 0.22, "isotope": "17O", "quadrupole_coupling_size_MHz": 6.93, "highest_NQR_line_MHz": 2.06}, "O2": {"Vzz_1e21_V_per_m2": 11.1, "asymmetry": 0.61, "isotope": "17O", "quadrupole_coupling_size_MHz": 6.85, "highest_NQR_line_MHz": 1.93}, "O3": {"Vzz_1e21_V_per_m2": 12.9, "asymmetry": 0.38, "isotope": "17O", "quadrupole_coupling_size_MHz": 7.96, "highest_NQR_line_MHz": 2.33}, "O4": {"Vzz_1e21_V_per_m2": 13.9, "asymmetry": 0.27, "isotope": "17O", "quadrupole_coupling_size_MHz": 8.59, "highest_NQR_line_MHz": 2.54}}}, "ground_state": {"method": "r²SCAN", "program": "dft", "energy_above_hull_meV_per_atom": 35, "magnetic_order": "ferromagnetic", "kind_of_order_is_decided_in_this_method": false}, "notes_on_the_results": {"notes": ["By Löwdin's projections, Sb1's p orbital along the axis of Vzz holds 0.54 electrons, and the two across it 0.51 each on average; Sb2's p orbital along the axis of Vzz holds 0.55 electrons, and the two across it 0.55 each on average. These counts move charge from anions to cations, so they compare only between sites with like neighbours, and to about 0.03 electron. In our tests an imbalance of under 0.2 electron followed the gradient poorly.", "Where the asymmetry is near 1, Vzz's sign and axis say little.", "The remaining notes are on the crystal's structure and ground state.", "The magnetic order is undecided, since the lowest states are too close to rank with confidence.", "The gap depends on the order: in r²SCAN and on the same k-points, another state, with opposed spins and no net moment, has a gap that is 0.14 eV wider.", "In r²SCAN, a gap as narrow as this crystal's is often half the real one, or less.", "By the formula's charges, its Sb has a partly filled s shell, so in the real crystal those ions may split into two valences, and have no moments. In our tests the lowest forms of BaBiO₃, SrBiO₃ and BiO₂ had two Bi sites and no moments."]}, "run_times": {"this_property": ["r²SCAN single point with electric field gradients (34 atoms, 128 k-points, spin-polarised): 61 s on 16 vCPUs (AMD EPYC).", "r²SCAN single point (34 atoms, 128 k-points, spin-polarised): 69 s on 16 vCPUs (AMD EPYC).", "Together these used 35 vCPU-minutes."]}}